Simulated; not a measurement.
{"formula": "EuRuOsP2", "space_group": "I-4m2", "property": "magnetic ground state among collinear orders", "method": {"name": "r²SCAN", "program": "dft", "known_error": "On compounds whose moments are Eu's in our tests, it told rightly whether a magnet has a net moment or is an antiferromagnet in 40 of 65, gave a net moment to 25 of the 51 antiferromagnets, and gave moments to all 6 that have no magnetic order. Its competing phases and elements may have used any of our builds. Put on one zero, their energies agreed within 0.13 meV per atom in nine of ten, but about one magnetic run in fifty ended in another state."}, "notes": ["The moments are spins alone, and a site's is that within a sphere whose radius is about 0.4 of its atom's shortest bond.", "The values with spin–orbit coupling rest on a further run, with no atom moved and the spins started along c. All the others leave it out.", "The polarisation is averaged over about 0.1 eV.", "Eu's filled 4f levels lie too high, and can add states of one spin at the Fermi level, so the polarisation may be far too large.", "r²SCAN puts Eu's filled 4f levels too high, which narrows the gap of a compound of divalent Eu or closes it, and its volume can be 5% too small.", "r²SCAN can choose the wrong magnetic order in a metal."], "caution": "Some of these results are doubtful; see the notes after them.", "values": {"magnetic_order": "ferromagnetic", "kind_of_order_is_decided_in_this_method": true, "net_moment_μB_per_formula_unit": 6.84, "magnetisation_T": 0.91, "site_moments_μB": {"Eu": 6.79, "Ru": -0.04, "Os": -0.03}, "spin_polarisation_at_fermi_level_percent": 35, "with_spin_orbit": {"sizes_of_spin_moments_μB": {"Eu": 6.76}, "net_spin_moment_μB_per_formula_unit": 6.85}, "without_it_on_the_same_k_points": {"sizes_of_spin_moments_μB": {"Eu": 6.8}, "net_spin_moment_μB_per_formula_unit": 6.88}, "list_of_orders": [{"order": "parallel spins", "energy_meV_per_magnetic_atom": 0}, {"order": "spins opposed in none of the Eu–Eu pairs at 4.04 Å and all at 6.09 Å", "energy_meV_per_magnetic_atom": 8.3}, {"order": "spins opposed in half of the Eu–Eu pairs at 4.04 Å and 1/4 at 6.09 Å", "energy_meV_per_magnetic_atom": 10.4}, {"order": "spins opposed in all of the Eu–Eu pairs at 4.04 Å and half at 6.09 Å", "energy_meV_per_magnetic_atom": 15.6}]}, "structure": {"cell": {"a": 4.039, "c": 10.763}, "sites": [["Eu", "2a", 0, 0, 0], ["Ru", "2c", 0, 0.5, 0.25], ["Os", "2d", 0, 0.5, 0.75], ["P", "4e", 0, 0, 0.3558]], "relaxed_in": "r²SCAN", "starting_structure": "a calculated one from the Open Quantum Materials Database"}, "ground_state": {"method": "r²SCAN", "program": "dft", "energy_above_hull_meV_per_atom": 0}, "notes_on_the_results": {"notes": ["By their coarse meshes of k-points, the list's energies can be several meV off.", "This is the lowest state found from five collinear starts. The list's distances and energies, per Eu, are from rougher runs with fewer k-points, on the structure relaxed from parallel spins. With the full k-points, and relaxed only where that promised a gain, the best other state lies 9.8 meV per Eu higher. The list leaves out further states, from +15.6 up."]}}